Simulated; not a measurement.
{"formula": "BaLaMgTaO6", "space_group": "F-43m", "property": "band gap under pressure", "method": {"name": "r²SCAN, from cells of slightly less and more volume with the shape and atoms relaxed, at 0 K", "program": "dft", "known_error": "In our tests of r²SCAN on nine mostly stiff crystals without moments, the gap's dE/d ln V was on average 1.0 eV from the measured one and its dE/dP 7 meV per GPa, though a soft crystal's error per GPa can be many times that."}, "notes": ["The slopes leave out spin–orbit coupling, which can change them.", "The remaining notes are on the crystal's structure and ground state.", "In a wide-gap oxide of Ti, V, Nb, Ta, Mo or W, the gap in r²SCAN is typically 0 to 15% below the measured edge of absorption, by our tests."], "caution": "Some of these results are doubtful; see the notes after them.", "values": {"gap_slope_with_pressure_meV_per_GPa": 28.8, "gap_slope_with_log_volume_eV": -4.5, "least_direct_gap_slope_with_log_volume_eV": -4.52, "hydrostatic_bulk_modulus_GPa": 156}, "structure": {"cell": {"a": 8.049}, "sites": [["Ba", "4a", 0, 0, 0], ["La", "4b", 0.5, 0.5, 0.5], ["Mg", "4c", 0.25, 0.25, 0.25], ["Ta", "4d", 0.75, 0.75, 0.75], ["O", "24g", 0.5044, 0.25, 0.25]], "relaxed_in": "r²SCAN", "starting_structure": "a calculated one from the Materials Project"}, "ground_state": {"method": "r²SCAN", "program": "dft", "energy_above_hull_meV_per_atom": 58, "band_gap_eV": 3.69, "band_gap_with_spin_orbit_eV": 3.67, "magnetic_order": "none"}, "notes_on_the_results": {"notes": ["With 2% less and more volume (steps of 0.02 in ln V), and the shape and atoms relaxed, the pressure changes by +3.27 and −2.98 GPa, which is a bulk modulus of 156 GPa.", "The r²SCAN gap changes by +89 meV when squeezed and by −91 meV when stretched, so dE/d ln V is −4.50 eV and dE/dP is 28.8 meV per GPa.", "The least direct gap changes by +89 meV when squeezed and by −92 meV when stretched, so its dE/d ln V is −4.52 eV and its dE/dP is 29.0 meV per GPa.", "A small strain leads to a lower energy, so the structure may be unstable, and these results are for it with its symmetry kept."]}, "run_times": {"this_property": ["r²SCAN relaxation in a fixed cell, 3 runs (10 atoms, 7×7×7 k-mesh): from 14 s (2 steps) to 18 s (3 steps) on 4 vCPUs (AMD EPYC), summing to 50 s.", "r²SCAN single point with band energies, 3 runs (10 atoms, 4×4×4 k-mesh, bands at 23 k-points): 6 to 9 s each on 4 vCPUs (AMD EPYC), summing to 24 s.", "Together these used 4.9 vCPU-minutes."]}}